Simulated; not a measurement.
{"formula": "KMgP3O9", "space_group": "P-6c2", "property": "Raman spectrum", "method": {"name": "harmonic modes at Γ, from force constants, Born charges and Raman tensors by perturbation theory in r²SCAN, with Placzek's formula for a powder's areas at 532 nm and 300 K, off resonance", "program": "The DFT code, with our own scripts for the modes, their symmetries and their areas", "known_error": "In our tests on 40 insulators, half of 110 measured Raman lines were met within 1.4%, and nine in ten within 7%; the line of largest area was the one that is measured strongest in 8 of 10 crystals (whose spectra we took from memory), and no efficiency was set against a measured one."}, "notes": ["Strongest means of largest area. Widths aren't calculated, and a narrow line may stand taller.", "Only a few kinds of bond are examined in naming a mode's motion, so it may also stretch others.", "Polar modes are given at their transverse frequencies, with only the Raman area that is scattered within about 15 cm⁻¹ of those. Their longitudinal and oblique waves scatter at other frequencies, and are left out of the lines, the total and the shares.", "Stability away from Γ wasn't calculated.", "The remaining notes are on the crystal's structure and ground state.", "A real form can lie above another if it is made at high pressure or temperature. DFT can also misrank two forms, as r²SCAN puts rutile above anatase, and hcp Co above bcc.", "The gap in r²SCAN is typically 20 to 30% too narrow, by our tests."], "values": {"lines_allowed_by_symmetry": 34, "strongest_line_cm-1": 1188, "strongest_line_percent_of_area": 29, "strongest_line_efficiency_1e-9_per_cm_per_sr": 37, "total_efficiency_1e-9_per_cm_per_sr": 130, "lines": [{"frequency_cm-1": 80, "symmetry": "E″", "area_percent_of_strongest": "<1", "kinetic_energy_and_motion": "O 75%, P 15%; turns P₃O₉ groups"}, {"frequency_cm-1": 100, "symmetry": "E″", "area_percent_of_strongest": 3, "kinetic_energy_and_motion": "O 61%, K 27%"}, {"frequency_cm-1": 112, "symmetry": "E′", "area_percent_of_strongest": "<1", "kinetic_energy_and_motion": "O 60%, P 40%; shifts P₃O₉ groups"}, {"frequency_cm-1": 121, "symmetry": "E″", "area_percent_of_strongest": "<1", "kinetic_energy_and_motion": "O 62%, K 37%; bends P₃O₉ groups"}, {"frequency_cm-1": 135, "symmetry": "E′", "area_percent_of_strongest": "<1", "kinetic_energy_and_motion": "K 86%"}, {"frequency_cm-1": 157, "symmetry": "E″", "area_percent_of_strongest": "<1", "kinetic_energy_and_motion": "O 74%, K 25%; bends P₃O₉ groups"}, {"frequency_cm-1": 180, "symmetry": "E″", "area_percent_of_strongest": 2, "kinetic_energy_and_motion": "O 81%, P 16%; turns P₃O₉ groups"}, {"frequency_cm-1": 199, "symmetry": "A1′", "area_percent_of_strongest": 15, "kinetic_energy_and_motion": "O 59%, P 41%; turns P₃O₉ groups"}, {"frequency_cm-1": 258, "symmetry": "E″", "area_percent_of_strongest": "<1", "kinetic_energy_and_motion": "Mg 64%, O 27%"}, {"frequency_cm-1": 284, "symmetry": "E′", "area_percent_of_strongest": 12, "kinetic_energy_and_motion": "Mg 45%, O 40%"}, {"frequency_cm-1": 312, "symmetry": "E′", "area_percent_of_strongest": 3, "kinetic_energy_and_motion": "O 79%, P 21%; bends P₃O₉ groups"}, {"frequency_cm-1": 332, "symmetry": "E′", "area_percent_of_strongest": 3, "kinetic_energy_and_motion": "O 63%, Mg 24%; bends P₃O₉ groups"}, {"frequency_cm-1": 364, "symmetry": "A1′", "area_percent_of_strongest": 25, "kinetic_energy_and_motion": "O 85%; bends P₃O₉ groups"}, {"frequency_cm-1": 370, "symmetry": "E″", "area_percent_of_strongest": 30, "kinetic_energy_and_motion": "O 91%; bends P₃O₉ groups"}, {"frequency_cm-1": 377, "symmetry": "E′", "area_percent_of_strongest": 14, "kinetic_energy_and_motion": "O 98%; bends P₃O₉ groups"}, {"frequency_cm-1": 387, "symmetry": "E″", "area_percent_of_strongest": 1, "kinetic_energy_and_motion": "O 76%, Mg 18%; bends P₃O₉ groups"}, {"frequency_cm-1": 395, "symmetry": "E′", "area_percent_of_strongest": 1, "kinetic_energy_and_motion": "O 83%, Mg 16%; bends P₃O₉ groups"}, {"frequency_cm-1": 480, "symmetry": "E″", "area_percent_of_strongest": 2, "kinetic_energy_and_motion": "O 75%, P 24%; bends P₃O₉ groups"}, {"frequency_cm-1": 483, "symmetry": "E′", "area_percent_of_strongest": "<1", "kinetic_energy_and_motion": "O 64%, P 36%; bends P₃O₉ groups"}, {"frequency_cm-1": 494, "symmetry": "E′", "area_percent_of_strongest": "<1", "kinetic_energy_and_motion": "O 60%, P 35%; bends P₃O₉ groups"}, {"frequency_cm-1": 498, "symmetry": "E″", "area_percent_of_strongest": 1, "kinetic_energy_and_motion": "O 64%, P 25%; bends P₃O₉ groups"}, {"frequency_cm-1": 499, "symmetry": "A1′", "area_percent_of_strongest": 3, "kinetic_energy_and_motion": "O 56%, P 44%; bends P₃O₉ groups"}, {"frequency_cm-1": 602, "symmetry": "A1′", "area_percent_of_strongest": 58, "kinetic_energy_and_motion": "O 99%"}, {"frequency_cm-1": 646, "symmetry": "A1′", "area_percent_of_strongest": 51, "kinetic_energy_and_motion": "P 59%, O 41%; bends P₃O₉ groups"}, {"frequency_cm-1": 756, "symmetry": "E′", "area_percent_of_strongest": "<1", "kinetic_energy_and_motion": "P 63%, O 37%; stretches P–O"}, {"frequency_cm-1": 759, "symmetry": "E′", "area_percent_of_strongest": "<1", "kinetic_energy_and_motion": "P 63%, O 37%; stretches P–O"}, {"frequency_cm-1": 920, "symmetry": "A1′", "area_percent_of_strongest": "<1", "kinetic_energy_and_motion": "O 89%; stretches P–O antisymmetrically"}, {"frequency_cm-1": 1024, "symmetry": "E′", "area_percent_of_strongest": "<1", "kinetic_energy_and_motion": "O 81%, P 19%; stretches P–O"}, {"frequency_cm-1": 1034, "symmetry": "E′", "area_percent_of_strongest": "<1", "kinetic_energy_and_motion": "O 82%, P 17%; stretches P–O"}, {"frequency_cm-1": 1111, "symmetry": "E′", "area_percent_of_strongest": "<1", "kinetic_energy_and_motion": "O 81%, P 19%; stretches P–O symmetrically"}, {"frequency_cm-1": 1121, "symmetry": "E′", "area_percent_of_strongest": 1, "kinetic_energy_and_motion": "O 79%, P 21%; stretches P–O symmetrically"}, {"frequency_cm-1": 1188, "symmetry": "A1′", "area_percent_of_strongest": 100, "kinetic_energy_and_motion": "O 70%, P 30%; stretches P–O symmetrically"}, {"frequency_cm-1": 1245, "symmetry": "E″", "area_percent_of_strongest": 5, "kinetic_energy_and_motion": "O 56%, P 44%; stretches P–O antisymmetrically"}, {"frequency_cm-1": 1263, "symmetry": "E″", "area_percent_of_strongest": 8, "kinetic_energy_and_motion": "O 56%, P 44%; stretches P–O antisymmetrically"}], "optical_modes_by_where_symmetry_allows_them": {"Raman": "7A1′ + 12E″", "infrared": "6A2″", "Raman and infrared": "15E′", "neither Raman nor infrared": "5A1″ + 9A2′"}, "mean_electronic_permittivity": 2.34}, "structure": {"cell": {"a": 6.623, "c": 9.822}, "sites": [["K", "2a", 0, 0, 0], ["Mg", "2c", "1/3", "2/3", 0], ["P", "6k", 0.4416, 0.049, 0.25], ["O", "6k", 0.4275, 0.2839, 0.25], ["O", "12l", 0.0741, 0.4115, 0.12]], "relaxed_in": "r²SCAN", "starting_structure": "a measured one from the Crystallography Open Database"}, "ground_state": {"method": "r²SCAN", "program": "dft", "energy_above_hull_meV_per_atom": 6, "magnetic_order": "none"}, "notes_on_the_results": {"notes": ["In the vibration at 1188 cm⁻¹, with the largest move of an atom taken as 0.1 Å, the first-order changes of length include −0.05 to +0.13 Å for P–O (1.49 to 1.60 Å long, and changing most at 1.49), −0.08 Å for Mg–O (2.07 Å long) and −0.04 Å for K–O (2.78 Å long).", "For the three strongest lines, the sites with at least 15% of the kinetic energy are: O2 (70%) and P (30%) in the A1′ line at 1188 cm⁻¹; O1 (99%) in the A1′ line at 602 cm⁻¹; P (59%) and O2 (41%) in the A1′ line at 646 cm⁻¹. An element's sites are numbered in the structure's order.", "The remaining notes are on the crystal's structure and ground state.", "The crystal lies 6 meV per atom above another structure of this formula, one from our own calculations in space group R3."]}, "run_times": {"this_property": ["r²SCAN DFPT Γ-point phonons, permittivity and Born charges with their ground state (28 atoms, 48 k-points, further k-points of its own for the field's response): 70 s on 16 vCPUs (AMD EPYC).", "r²SCAN DFPT Raman tensors and χ⁽²⁾ with their ground state (28 atoms, 18 k-points, further k-points of its own for the field's response): 54 s on 16 vCPUs (Intel Xeon).", "Together these used 33 vCPU-minutes."]}}